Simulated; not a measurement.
{"formula": "Ag3PO4", "space_group": "P-43n", "property": "relaxed structure and ground state", "method": {"name": "r²SCAN", "program": "ABINIT 10.8.3", "in_general": "The crystal is relaxed with density functional theory in ABINIT, a plane-wave PAW code, using r²SCAN, a meta-GGA functional, with spin. DFT starts from a learned potential's guess (PET-MAD or PET-OMat) where that lies near the starting structure, and from the starting structure too where the guess goes far. A few collinear magnetic orders are tried wherever a moment survives, and the relaxation keeps the starting symmetry unless such an order lowers it. All this is at 0 K, for perfectly ordered crystals, without zero-point energy, spin–orbit coupling, a Hubbard U or long-range dispersion forces. ABINIT's PAW files are the JTH set, which was made with PBE.", "caveats": ["With this program's PAW files, the formation energies of some oxides, nitrides and fluorides lay 0.04 to 0.07 eV per atom from another program's in tests."]}, "structure": {"cell": {"a": 6.02}, "sites": [["Ag", "6c", 0.25, 0.5, 0], ["P", "2a", 0, 0, 0], ["O", "8e", 0.1489, 0.1489, 0.1489]], "relaxed_in": "r²SCAN", "starting_structure": "a measured one from the Crystallography Open Database", "before_relaxation": {"space_group": "P-43n", "cell": {"a": 6.026}, "sites": [["Ag", "6c", 0.25, 0.5, 0], ["P", "2a", 0, 0, 0], ["O", "8e", 0.1486, 0.1486, 0.1486]]}}, "values": {"volume_Å3_per_atom": 13.64, "density_g_per_cm3": 6.37, "formation_energy_eV_per_atom": -1.193, "band_gap_eV": 0.54, "least_direct_gap_eV": 0.67, "magnetic_order": "none"}, "measured": ["Measured at an unlisted temperature: a = 6.026 Å (Masse et al., Zeitschrift für Kristallographie 144, 76, 1976; COD 1007043). The relaxed volume is 0.3% smaller. In the measured cell, the relaxed fractional coordinates put every atom within 0.01 Å of its measured place."], "notes_on_the_results": {"notes": ["Relaxed Ag₃PO₄: space group P-43n, 16 atoms in the primitive cell, 13.64 Å³ per atom, 6.37 g/cm³", "Neighbours: Ag has 4 O at 2.38 Å and 2 Ag at 3.01 Å [AgO₄, with angles of 94 and 150°]. P has 4 O at 1.55 Å. O has 1 P at 1.55 Å and 3 Ag at 2.38 Å.", "Formation energy: −1.193 eV per atom, from fcc Ag (space group Fm-3m), black P (space group Cmce; measured enthalpies start from red P or else from white P, which lies higher) and O₂ molecules.", "Magnetism: no moments. No lower state came from starting with parallel or opposed spins.", "Band gap (r²SCAN): 0.54 eV, indirect, from M to Γ. The least direct gap is 0.67 eV, at Γ."]}, "run_times": {"this_calculation": ["ABINIT, r²SCAN single point, 5 runs (16 atoms): from 89 s (54 k-points, light settings) to 3.2 min (54 k-points, spin-polarised, light settings) on 16 vCPUs, summing to 10 min.", "The learned potential PET-OMat, finite-difference Hessian to precondition DFT's relaxation (16 atoms): 10 s on 4 vCPUs (AMD EPYC).", "ABINIT, r²SCAN relaxation (16 atoms, 54 k-points, 2 steps): 4.0 min on 16 vCPUs (AMD EPYC).", "ABINIT, r²SCAN single point with band energies (16 atoms, 5×5×5 k-mesh, bands at 42 k-points): 2.7 min on 16 vCPUs (AMD EPYC).", "Together these used 4.5 vCPU-hours."]}}